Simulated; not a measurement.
{"reaction": "[Pb(C₆H₅O₇)(H₂O)₂]⁻ ⇌ [Pb(C₆H₄O₇)(H₂O)]²⁻ + H₂O + H⁺", "what": "Loss of a proton from Pb(II) with 1 × citrate, at a net charge of −1", "ligand": {"name": "citrate", "as_a_neutral_molecule": "C₆H₈O₇", "SMILES_without_its_movable_protons,_and_with_its_donors_numbered": "[O-:1]C(CC([O-:4])=[O:5])(CC([O-:6])=[O:7])C([O-:2])=[O:3]"}, "about": "An equilibrium in water at 25 °C and infinite dilution, of the sort that decides what wet etches, cleans and polishes dissolve and keep in solution. A complex here has one central atom, and is given in its lowest form found, with whatever number of bound waters that has. Ions and ligands are crossed to fill series, so many of these species would really precipitate, polymerise or react further, or form too slowly to be seen, and none of that is considered.", "series": ["Loss of a proton from M(II) with 1 × citrate, at a net charge of −1", "Loss of a proton from Pb(II) with 1 × L, at a net charge of −1", "Loss of a proton from Pb(II) with n × citrate, at a net charge of +2 − 3n", "Loss of a proton from Pb(II) with 1 × citrate, at a net charge of q"], "method": {"solvent": "There are two models of the water, both inside a continuum. The fuller one gives each solute 12 explicit outer waters, beyond any that are bound to its centre. The other has no outer waters. The continuum has no hydrogen bonds, and hydrates small or highly charged ions too weakly, so without outer waters a reaction that neutralises charge is often too favourable by many powers of ten.", "structures": "The learned potential OrbMol-v2, with a cheap continuum and corrections from DFT, searched the number of bound waters, the donors, the protons' places, the shape and the conformation. The lowest forms were then relaxed in B3LYP-D4 by PySCF, in C-PCM water with SMD's radii, with def2-SVP on H to F, def2-TZVP on heavier atoms (less the main groups' f functions), and diffuse functions on N, chalcogens and halogens. They were ranked by their free energy in ωB97M-V, the main method, less 8 kJ/mol for each bound water, which is our estimate of its gain from outer waters. The lowest was given outer waters, as were any close second and any likely form with one or two more bound waters, which may last only among outer ones. The lowest of those was then taken, by that method and the potential's vibrations, or by DFT's own where those were in doubt. It's used in every method. The model with no outer waters uses the form from which that cluster was begun, which needn't be its own lowest. Except under its clusters, a species is described below as it is with no outer waters.", "outer_waters": "The learned potential searched about 250 arrangements of the outer waters on that form, and B3LYP-D4 relaxed the whole of the likeliest cluster in which the solute keeps its protons and ligands. Its vibrations are from one-sided differences of DFT's forces, less the potential's estimate of their anharmonic error. A solute X has the chemical potential of X(H₂O)₁₂, less that of (H₂O)₁₂ at a twelfth of the liquid's concentration. One minimum so stands for the liquid's many arrangements. Bound waters may come off as it relaxes, which leaves more than 12 outer ones, and those further ones are subtracted at water's own chemical potential. The solute's conformation isn't searched again among the waters, so it may keep an inner hydrogen bond that they would really open. A free ligand, or an ion with only water's ligands, usually has the mean of two or three independent searches. Any CCSD(T) value with outer waters is ωB97M-V's, plus what CCSD(T) changes in the reaction without them, in which each proton is for this counted as H₃O⁺ less H₂O. There is none if a species has another form among the waters.", "free_energies": "All methods share the terms for nuclear motion: a rigid rotor with B3LYP-D4's unscaled harmonic vibrations, from differences of its forces, with Grimme's free-rotor entropy for modes under about 100 cm⁻¹. Small imaginary wavenumbers, which waters' nearly free turns often give, count as real. The terms include the spin's multiplicity and the symmetry number, which for a complex and its clusters is that of its donors on the nearest ideal polyhedron, halved if it's chiral and its ligand isn't. A linear complex has the whole molecule's, if that is larger. Other forms, conformers and orbital degeneracy aren't counted. Solutes are at 1 mol/L, and water is the pure liquid.", "energies": "Final energies are single points by PySCF, in the def2-TZVPD basis with density fitting, in SMD's continuum of water at 25 °C, with SMD18's radii for Br and I and at least 2 Å for each metal. Elements past Kr have def2's scalar-relativistic core potentials, and there is no other relativity, no spin–orbit coupling and no counterpoise correction. The second continuum is C-PCM, with 1.2 times the van der Waals radii (1.32 Å for H, and at least 2.4 Å for metals) and no surface tensions. The values in a vacuum are on the same structures. There most ions with two or more negative charges don't bind their last electrons, which only the basis holds in.", "water": "With outer waters, a water molecule's chemical potential is the step from (H₂O)₁₂ to (H₂O)₁₃, by the means of about 16 searches of each. Without them, it's that of one molecule in the continuum, at 55.34 mol/L.", "protons": "With outer waters, the proton's chemical potential is calculated, as the step from (H₂O)₁₂ to H⁺(H₂O)₁₂. Without them it isn't calculated: its hydration free energy is −1112.5 kJ/mol, which Tissandier and colleagues derived from measurements (as given by Kelly, Cramer and Truhlar, J. Phys. Chem. B 111, 408).", "properties": "Charges, spins and Wiberg's bond orders are of ωB97M-V's orbitals in SMD, in intrinsic atomic orbitals that are built on the free atoms' Hartree–Fock orbitals. The frontier levels are that calculation's too, where the lowest empty one is often a diffuse state, and the dipole is about the centre of mass.", "tests": "Of 464 species that were searched again with twice the starts, 13 came out over 14 kJ/mol lower with outer waters, which is 2.5 powers of ten in a constant, and 13 as much higher. The largest fall was 25 kJ/mol. Of 925 searches of outer waters on ions that had several, 1 ended over 25 kJ/mol above their middle one, or the lower of two. Such a stray is left out, but wouldn't be noticed in a complex with a ligand, which nearly always has only one. In 189 reactions with no outer waters, ωB97M-V/def2-QZVPPD was 2.9 kJ/mol from the main method on average (4.2% of their free energies' mean size). In 189 reactions with no outer waters, ωB97M-V by Psi4 was 0.9 kJ/mol from the main method on average (1.3% of their free energies' mean size).", "runs": "The runs below include those on rival forms, whose warnings needn't apply to the forms that are used."}, "results": [{"model": "with 12 outer waters", "equation": "[Pb(C₆H₅O₇)(H₂O)₂]⁻ ⇌ [Pb(C₆H₄O₇)(H₂O)]²⁻ + H₂O + H⁺", "known_error": "Against 183 pKa values of complexes and oxoacids that were measured, or follow from measured constants, ωB97M-V's values with 12 outer waters were 1.6 powers of ten off on average (26% of their mean size), with a mean error of −0.3. The other methods' average misses were: PBE0-D3(BJ) 2.2, r²SCAN-D4 2.6, CCSD(T) 2.1 (on 81). Between like-charged cases that differ only in the ion or the ligand, the 1548 changes were off by 55% of their measured mean size, and 90% of the 1221 of a power of ten or more had the right sign. Within one oxidation state, the 563 changes were off by 80% of their measured mean size, and 85% of the 362 of a power of ten or more had the right sign. The check of ωB97M-V, whose marks were 2 powers of ten, 50% and 85%, was missed. For the 29 with this case's charges, the mean error was +0.0, with a standard deviation of 1.6. For the 4 with this ion, the mean error was −1.1. For the 13 with this ligand, the mean error was −0.9, with a standard deviation of 1.4.", "scatter": "Independent searches of one solute's outer waters scatter by about 6 kJ/mol, which here is a standard deviation of about 1.4 in the value.", "pKa": {"ωB97M-V": 7.0, "PBE0-D3(BJ)": 5.9, "r²SCAN-D4": 5.8}, "agreement": "The 3 methods agree in sign, and span 1.2, or 17% of ωB97M-V's value. They share the structures and the model of the water, whose errors aren't in that spread."}, {"model": "with no outer waters", "equation": "[Pb(C₆H₅O₇)(H₂O)₂]⁻ ⇌ [Pb(C₆H₄O₇)(H₂O)]²⁻ + H₂O + H⁺", "known_error": "Against 184 pKa values of complexes and oxoacids that were measured, or follow from measured constants, ωB97M-V's values with no outer waters were 3.7 powers of ten off on average (61% of their mean size), with a mean error of −1.6. The other methods' average misses were: PBE0-D3(BJ) 3.7, r²SCAN-D4 3.6, LC-ωPBE-D3(BJ) 3.8, CCSD(T) 4.3 (on 98). Between like-charged cases that differ only in the ion or the ligand, the 1583 changes were off by 91% of their measured mean size, and 87% of the 1256 of a power of ten or more had the right sign. Within one oxidation state, the 564 changes were off by 118% of their measured mean size, and 85% of the 363 of a power of ten or more had the right sign. The check of ωB97M-V, whose marks were 2 powers of ten, 50% and 85%, was missed. For the 29 with this case's charges, the mean error was +2.8, with a standard deviation of 2.9. For the 4 with this ion, the mean error was −1.7. For the 13 with this ligand, the mean error was −1.4, with a standard deviation of 2.1.", "pKa": {"ωB97M-V": 8.9, "PBE0-D3(BJ)": 12.2, "r²SCAN-D4": 11.0, "LC-ωPBE-D3(BJ)": 11.6}, "agreement": "The 4 methods agree in sign, and span 3.3, or 37% of ωB97M-V's value. They share the structures and the model of the water, whose errors aren't in that spread.", "in_another_continuum": {"ωB97M-V in C-PCM": 11.0}}], "free_energy's_parts_kJ_per_mol": {"ωB97M-V energy in a vacuum": 1722.6, "ωB97M-V SMD solvation": -483.1, "the protons' cited hydration": -1112.5, "B3LYP-D4 nuclear motion, with spin and symmetry": -75.9, "total with no outer waters": 51.0, "ωB97M-V change to the model with outer waters": -10.9, "total with 12 outer waters": 40.2}, "species": [{"species": "[Pb(C₆H₅O₇)(H₂O)₂]⁻", "spin": "singlet", "coordination_number": 5, "shape": "irregular, and nearest to square pyramidal", "bonds_to_the_centre": [{"donor": "carboxyl O (like atom 2) of C₆H₅O₇", "B3LYP-D4_lengths_Å": [2.364], "ωB97M-V_bond_orders": [0.34]}, {"donor": "carboxyl O (like atom 4) of C₆H₅O₇", "B3LYP-D4_lengths_Å": [2.458], "ωB97M-V_bond_orders": [0.29]}, {"donor": "alcohol OH of C₆H₅O₇", "B3LYP-D4_lengths_Å": [2.47], "ωB97M-V_bond_orders": [0.24]}, {"donor": "H₂O", "B3LYP-D4_lengths_Å": [2.686, 2.77], "ωB97M-V_bond_orders": [0.18, 0.16]}], "ωB97M-V_charges_e": {"Pb": 1.29, "C₆H₅O₇": -2.42, "H₂O, on average": 0.07}, "the_ligands'_movable_protons_are_on": {"alcohol O, bound to the centre": 1}, "most_positive_proton": {"on": "O", "ωB97M-V_charge_e": 0.421, "B3LYP-D4_bond_length_Å": 0.971}, "ωB97M-V_levels_eV": {"highest filled": -9.603, "lowest empty": 0.789}, "ωB97M-V_dipole_D": 22.29, "ωB97M-V_SMD_solvation_energy_kJ_per_mol": -392.3, "B3LYP-D4_zero_point_energy_kJ_per_mol": 430.6, "symmetry_number": 0.5, "searched": {"relaxations by the learned potential": 308, "constitutions ranked by DFT": 32, "forms that DFT began to relax": 9}, "other_forms": [{"form": "[Pb(C₆H₅O₇)(H₂O)]⁻", "spin": "singlet", "shape": "seesaw", "donors": {"alcohol OH of C₆H₅O₇": 1, "carboxyl O (like atom 4) of C₆H₅O₇": 1, "carboxyl O (like atom 2) of C₆H₅O₇": 1, "H₂O": 1}, "the_ligands'_movable_protons_are_on": {"alcohol O, bound to the centre": 1}, "free_energy_above_it_with_no_outer_waters_kJ_per_mol": {"ωB97M-V": -3.1, "PBE0-D3(BJ)": -4.9, "r²SCAN-D4": -1.3, "LC-ωPBE-D3(BJ)": -6.6}}, {"form": "[Pb(C₆H₅O₇)]⁻", "spin": "singlet", "shape": "trigonal pyramidal", "donors": {"alcohol OH of C₆H₅O₇": 1, "carboxyl O (like atom 4) of C₆H₅O₇": 1, "carboxyl O (like atom 2) of C₆H₅O₇": 1}, "the_ligands'_movable_protons_are_on": {"alcohol O, bound to the centre": 1}, "free_energy_above_it_with_no_outer_waters_kJ_per_mol": {"ωB97M-V": -5.7, "PBE0-D3(BJ)": -9.7, "r²SCAN-D4": -1.8, "LC-ωPBE-D3(BJ)": -14.1}}], "B3LYP-D4_harmonic_wavenumbers_cm⁻¹": "32 39 48 56 64 68 85 98 99 114 134 145 154 168 188 210 243 258 265 309 320 323 367 368 389 411 430 528 555 575 615 625 677 712 749 830 842 894 909 948 951 990 1072 1090 1166 1194 1274 1303 1317 1375 1386 1400 1416 1418 1474 1568 1570 1585 1612 1620 3016 3056 3061 3120 3156 3555 3751 3813 3830", "B3LYP-D4_atoms_Å": "Pb 0.000 0.000 0.000; O 2.438 -0.359 -0.162; C 2.949 0.081 -1.429; C 2.875 -1.100 -2.400; C 1.500 -1.730 -2.657; O 1.456 -2.641 -3.513; O 0.471 -1.328 -2.014; C 4.407 0.535 -1.218; C 4.563 1.615 -0.137; O 5.408 2.520 -0.297; O 3.821 1.497 0.902; C 2.122 1.281 -1.993; O 1.033 1.597 -1.404; O 2.566 1.868 -2.994; H 3.528 -1.902 -2.017; H 3.290 -0.800 -3.373; H 4.837 0.885 -2.163; H 4.990 -0.341 -0.887; O 1.100 1.970 1.608; O -1.879 0.968 -1.657; H 2.874 0.256 0.505; H 1.054 1.740 2.549; H 2.057 1.955 1.393; H -2.384 0.240 -2.055; H -1.369 1.344 -2.393", "forms_compared_with_outer_waters": {"about": "Each is from its own search, and as DFT left it. Their free energies are by ωB97M-V and the learned potential's vibrations, and are unsure by about 10 kJ/mol. ", "forms": [{"form": "[Pb(C₆H₅O₇)(H₂O)₂]⁻", "spin": "singlet", "shape": "square pyramidal", "donors": {"alcohol OH of C₆H₅O₇": 1, "carboxyl O (like atom 4) of C₆H₅O₇": 1, "carboxyl O (like atom 2) of C₆H₅O₇": 1, "H₂O": 2}, "the_ligands'_movable_protons_are_on": {"alcohol O, bound to the centre": 1}, "free_energy_kJ_per_mol": 0}, {"form": "[Pb(C₆H₅O₇)(H₂O)₃]⁻", "spin": "singlet", "shape": "octahedral", "donors": {"alcohol OH of C₆H₅O₇": 1, "carboxyl O (like atom 4) of C₆H₅O₇": 1, "carboxyl O (like atom 2) of C₆H₅O₇": 1, "H₂O": 3}, "the_ligands'_movable_protons_are_on": {"alcohol O, bound to the centre": 1}, "free_energy_kJ_per_mol": 8}]}, "its_clusters_with_outer_waters": [{"hydrogen_bonds_given_to_the_outer_waters": 4, "hydrogen_bonds_taken_from_them": 9, "ωB97M-V_charge_on_them_e": -0.32, "B3LYP-D4_bonds_to_the_centre_Å": {"carboxyl O (like atom 2) of C₆H₅O₇": [2.358], "carboxyl O (like atom 4) of C₆H₅O₇": [2.609], "alcohol OH of C₆H₅O₇": [2.632], "H₂O": [2.529, 2.587]}, "ωB97M-V_chemical_potential_less_that_with_no_outer_waters_kJ_per_mol": -16.0}], "the_first_cluster's_B3LYP-D4_atoms_Å": "Pb 0.000 0.000 0.000; O 2.609 -0.293 -0.188; C 3.105 0.290 -1.397; C 3.105 -0.776 -2.495; C 1.772 -1.414 -2.874; O 1.804 -2.242 -3.824; O 0.708 -1.107 -2.254; C 4.547 0.788 -1.153; C 4.649 1.779 0.004; O 5.402 2.782 -0.108; O 3.951 1.526 1.038; C 2.207 1.492 -1.815; O 1.139 1.703 -1.169; O 2.587 2.209 -2.770; H 3.781 -1.591 -2.191; H 3.532 -0.347 -3.414; H 4.959 1.225 -2.069; H 5.163 -0.089 -0.891; O -0.660 2.169 1.245; O -1.868 0.864 -1.469; H 2.987 0.274 0.545; H -0.205 2.200 2.122; H -0.324 2.974 0.785; H -1.992 0.153 -2.141; H -1.656 1.687 -1.984; O -1.417 3.094 -2.967; H -2.141 3.732 -2.888; H -0.589 3.621 -2.815; O 4.804 3.976 -2.591; H 5.157 3.635 -1.742; H 4.043 3.382 -2.753; O -0.410 -2.414 -5.425; H 0.381 -2.424 -4.830; H -1.101 -2.027 -4.851; O 2.317 -3.045 0.217; H 1.818 -3.343 -0.558; H 2.463 -2.088 0.057; O -1.802 -1.319 -3.178; H -2.263 -2.061 -2.759; H -0.862 -1.376 -2.853; O 0.825 2.438 3.555; H 0.410 3.011 4.218; H 1.506 3.002 3.116; O 0.593 4.474 0.250; H 0.224 5.295 0.610; H 1.380 4.268 0.820; O 0.645 -0.892 -7.431; H 0.166 -1.385 -6.716; H 0.399 0.037 -7.303; O 2.615 3.722 1.907; H 3.380 4.339 1.959; H 3.047 2.887 1.594; O 3.129 -1.472 -6.174; H 2.326 -1.220 -6.679; H 2.769 -1.764 -5.308; O 5.092 4.933 1.558; H 5.267 4.130 1.002; H 5.708 4.862 2.302; O 0.923 4.463 -2.530; H 0.870 4.525 -1.549; H 1.534 3.706 -2.686"}, {"species": "[Pb(C₆H₄O₇)(H₂O)]²⁻", "spin": "singlet", "coordination_number": 4, "shape": "distorted seesaw", "bonds_to_the_centre": [{"donor": "alcohol O of C₆H₄O₇", "B3LYP-D4_lengths_Å": [2.212], "ωB97M-V_bond_orders": [0.52]}, {"donor": "carboxyl O (like atom 2) of C₆H₄O₇", "B3LYP-D4_lengths_Å": [2.349], "ωB97M-V_bond_orders": [0.35]}, {"donor": "carboxyl O (like atom 4) of C₆H₄O₇", "B3LYP-D4_lengths_Å": [2.509], "ωB97M-V_bond_orders": [0.26]}, {"donor": "H₂O", "B3LYP-D4_lengths_Å": [2.757], "ωB97M-V_bond_orders": [0.16]}], "ωB97M-V_charges_e": {"Pb": 1.22, "C₆H₄O₇": -3.23, "H₂O": 0.01}, "most_positive_proton": {"on": "O", "ωB97M-V_charge_e": 0.407, "B3LYP-D4_bond_length_Å": 0.969}, "ωB97M-V_levels_eV": {"highest filled": -8.933, "lowest empty": 0.867}, "ωB97M-V_dipole_D": 23.78, "ωB97M-V_SMD_solvation_energy_kJ_per_mol": -844.6, "B3LYP-D4_zero_point_energy_kJ_per_mol": 336.1, "symmetry_number": 0.5, "searched": {"relaxations by the learned potential": 308, "constitutions ranked by DFT": 32, "forms that DFT began to relax": 9}, "other_forms": [{"form": "[Pb(C₆H₄O₇)]²⁻", "spin": "singlet", "shape": "trigonal pyramidal", "donors": {"alcohol O of C₆H₄O₇": 1, "carboxyl O (like atom 4) of C₆H₄O₇": 1, "carboxyl O (like atom 2) of C₆H₄O₇": 1}, "free_energy_above_it_with_no_outer_waters_kJ_per_mol": {"ωB97M-V": -2.3, "PBE0-D3(BJ)": -3.5, "r²SCAN-D4": 1.0, "LC-ωPBE-D3(BJ)": -6.1}}, {"form": "[Pb(C₆H₅O₇)(OH)(H₂O)]²⁻", "spin": "singlet", "shape": "square pyramidal", "donors": {"alcohol OH of C₆H₅O₇": 1, "carboxyl O (like atom 4) of C₆H₅O₇": 1, "carboxyl O (like atom 2) of C₆H₅O₇": 1, "H₂O": 1, "OH": 1}, "the_ligands'_movable_protons_are_on": {"alcohol O, bound to the centre": 1}, "free_energy_above_it_with_no_outer_waters_kJ_per_mol": {"ωB97M-V": 22.4, "PBE0-D3(BJ)": 20.0, "r²SCAN-D4": 18.0, "LC-ωPBE-D3(BJ)": 25.0}}], "B3LYP-D4_harmonic_wavenumbers_cm⁻¹": "25 31 63 83 89 106 116 148 168 189 200 228 231 265 282 289 309 369 403 443 487 520 548 609 616 684 702 721 734 822 842 905 922 941 951 1077 1082 1170 1201 1264 1305 1320 1376 1386 1403 1413 1430 1546 1550 1592 1594 3044 3055 3101 3105 3315 3815", "B3LYP-D4_atoms_Å": "Pb 0.000 0.000 0.000; O 0.836 1.865 0.846; C 2.115 2.167 0.357; C 2.002 3.028 -0.926; C 1.255 2.441 -2.132; O 1.340 3.085 -3.207; O 0.573 1.367 -2.025; C 2.869 2.967 1.431; C 3.044 2.261 2.782; O 2.978 0.996 2.838; O 3.287 2.996 3.778; C 2.954 0.902 -0.023; O 2.334 -0.213 -0.159; O 4.175 1.028 -0.242; H 2.998 3.338 -1.277; H 1.467 3.955 -0.656; H 2.332 3.912 1.604; H 3.876 3.241 1.077; O 0.930 -0.769 2.479; H 1.648 -0.092 2.591; H 0.280 -0.559 3.167", "its_clusters_with_outer_waters": [{"hydrogen_bonds_given_to_the_outer_waters": 1, "hydrogen_bonds_taken_from_them": 11, "ωB97M-V_charge_on_them_e": -0.72, "B3LYP-D4_bonds_to_the_centre_Å": {"alcohol O of C₆H₄O₇": [2.255], "carboxyl O (like atom 2) of C₆H₄O₇": [2.349], "carboxyl O (like atom 4) of C₆H₄O₇": [2.593], "H₂O": [2.626]}, "ωB97M-V_chemical_potential_less_that_with_no_outer_waters_kJ_per_mol": -42.9}], "the_first_cluster's_B3LYP-D4_atoms_Å": "Pb 0.000 0.000 0.000; O 1.265 1.580 0.993; C 2.551 1.726 0.442; C 2.534 2.816 -0.655; C 1.539 2.651 -1.803; O 1.551 3.554 -2.685; O 0.756 1.654 -1.849; C 3.521 2.151 1.553; C 3.758 1.124 2.656; O 3.317 -0.051 2.536; O 4.421 1.516 3.666; C 3.084 0.415 -0.217; O 2.242 -0.514 -0.479; O 4.294 0.342 -0.509; H 3.533 2.926 -1.104; H 2.309 3.783 -0.177; H 3.137 3.071 2.019; H 4.507 2.407 1.135; O 0.921 -1.304 2.085; H 1.755 -0.793 2.230; H 0.340 -1.072 2.853; O 0.462 2.007 3.539; H 1.202 2.230 4.146; H 0.865 1.851 2.644; O -0.513 3.614 0.740; H -0.767 3.817 1.652; H 0.183 2.910 0.831; O 2.304 -3.726 1.889; H 3.188 -3.356 2.122; H 1.703 -2.957 2.010; O 2.696 -3.214 -0.846; H 2.520 -3.512 0.077; H 2.517 -2.247 -0.806; O -0.164 3.427 -4.840; H -0.593 2.563 -4.674; H 0.458 3.501 -4.076; O 4.734 -2.411 2.371; H 4.300 -1.542 2.529; H 5.028 -2.360 1.431; O -0.648 -0.374 4.107; H -0.369 -0.659 4.989; H -0.249 0.533 3.985; O 5.309 -2.226 -0.373; H 4.509 -2.738 -0.622; H 5.008 -1.292 -0.484; O 2.520 2.591 5.364; H 3.274 2.239 4.838; H 2.682 3.546 5.415; O 3.235 5.692 -2.549; H 3.002 6.225 -3.323; H 2.626 4.910 -2.589; O -1.030 0.932 -3.753; H -0.354 1.200 -3.077; H -0.647 0.159 -4.193; O 5.575 3.987 3.700; H 5.156 3.088 3.673; H 6.104 3.986 4.511"}], "run_times": ["a search by a learned potential (OrbMol-v2, with a cheap continuum), with single points and forces by B3LYP-D4 in C-PCM water in PySCF, 2 runs (36 to 37 atoms): 1,075 to 1,121 s each on 16 vCPUs (AMD EPYC, Intel Xeon).", "relaxation of the likeliest forms by B3LYP-D4 in C-PCM water, in PySCF, 2 runs (30 to 37 atoms): 856 to 1,231 s each on 16 vCPUs (AMD EPYC).", "a search by a learned potential (OrbMol-v2, with a cheap continuum), with single points by B3LYP-D4 in C-PCM water in PySCF (3 atoms): 18 s on 8 vCPUs (AMD EPYC).", "relaxation of the likeliest forms by B3LYP-D4 in C-PCM water, in PySCF (3 atoms): 17 s on 4 vCPUs (AMD EPYC).", "vibrations by B3LYP-D4 in C-PCM water, in PySCF (3 atoms): 5 s on 4 vCPUs (AMD EPYC).", "def2-TZVPD single points in PySCF, in four functionals in SMD water, and in ωB97M-V also in C-PCM and a vacuum, 3 runs (3 to 19 atoms): 11 to 952 s each on 4 vCPUs (AMD EPYC).", "def2-TZVPD single points in PySCF, in four functionals in SMD water, and in ωB97M-V also in C-PCM and a vacuum, 6 runs (21 to 28 atoms): 633 to 1,035 s each on 8 vCPUs (AMD EPYC, Intel Xeon).", "vibrations by B3LYP-D4 in C-PCM water, in PySCF, 6 runs (18 to 25 atoms): 376 to 1,298 s each on 16 vCPUs (AMD EPYC, Intel Xeon).", "a search for forms with more bound waters by a learned potential (OrbMol-v2, with a cheap continuum), with single points by B3LYP-D4 in C-PCM water in PySCF, 2 runs (27 to 31 atoms): 158 to 172 s each on 8 vCPUs (AMD EPYC, Intel Xeon).", "a search of outer waters by a learned potential (OrbMol-v2, with a cheap continuum), 6 runs (54 to 67 atoms): 1,067 to 1,481 s each on 32 vCPUs (AMD EPYC, Intel Xeon).", "relaxation with outer waters by B3LYP-D4 in C-PCM water, in PySCF, 5 runs (57 to 67 atoms): 818 to 2,803 s each on 32 vCPUs (AMD EPYC).", "def2-TZVPD single points in PySCF, in three functionals in SMD water, 5 runs (54 to 61 atoms): 870 to 1,672 s each on 32 vCPUs (AMD EPYC, Intel Xeon).", "def2-TZVPD single points in PySCF, in three functionals in SMD water (67 atoms): 1,366 s on 60 vCPUs (AMD EPYC).", "vibrations with outer waters by B3LYP-D4 in C-PCM water, in PySCF, 7 runs (57 to 61 atoms): 1,916 to 6,787 s each on 32 vCPUs (AMD EPYC, Intel Xeon).", "relaxation with outer waters by B3LYP-D4 in C-PCM water, in PySCF (54 atoms): 894 s on 16 vCPUs (AMD EPYC)."]}